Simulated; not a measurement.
{"formula": "AgCd3Zr3F20", "space_group": "P6_3/m", "property": "lattice thermal conductivity", "of": {"temperature_K": 300}, "method": {"name": "harmonic phonons by finite displacements in r²SCAN", "program": "Our DFT code for the forces and phonopy 4.13 for the interpolation, with our own scripts for the force constants and sums", "known_error": "In our tests of r²SCAN, 11 of 136 crystals with a measured structure had an imaginary mode, and in 7 crystals whose lowest mode was at 20i to 73i cm⁻¹, VASP's lay within 9 cm⁻¹ of it."}, "notes": ["The remaining notes are on the crystal's structure and ground state.", "r²SCAN can choose the wrong magnetic order, or give one to a crystal that really has none."], "caution": "Some of these results are doubtful; see the notes after them.", "values": {"conductivity_W_per_m_K": null}, "structure": {"cell": {"a": 10.575, "c": 8.386}, "sites": [["Ag", "2a", 0, 0, 0.25], ["Cd", "6h", 0.1637, 0.4339, 0.25], ["Zr", "6h", 0.4146, 0.2774, 0.25], ["F", "2b", 0, 0, 0], ["F", "2c", "1/3", "2/3", 0.25], ["F", "6h", 0.0356, 0.8013, 0.25], ["F", "6h", 0.0606, 0.5873, 0.25], ["F", "6h", 0.2797, 0.0551, 0.25], ["F", "6h", 0.5499, 0.1835, 0.25], ["F", "12i", 0.1443, 0.4246, 0.5118]], "relaxed_in": "r²SCAN", "starting_structure": "a measured one from the Crystallography Open Database"}, "ground_state": {"method": "r²SCAN", "program": "our DFT code", "energy_above_hull_meV_per_atom": 14, "magnetic_order": "antiferromagnetic"}, "notes_on_the_results": {"notes": ["No conductivity was calculated, since the Boltzmann equation needs every phonon to be real.", "There are imaginary modes at 2 of the 4 wavevectors that were calculated. The lowest calculated mode is 43i cm⁻¹ at Γ. It has 100% of its kinetic energy on F. F moves furthest. So the crystal would distort at 0 K, unless zero-point motion prevents it. Heat can make such a structure stable, which harmonic phonons can't show.", "The remaining notes are on the crystal's structure and ground state.", "Without a U, the gap in r²SCAN of a compound with moments on an open d shell can be several times too narrow."]}, "run_times": {"this_property": ["Our DFT code, r²SCAN single point, 144 runs (spin-polarised): from 84 s (54 atoms, 48 k-points) to 13 min (108 atoms, 24 k-points) on 16 vCPUs, summing to 15 h.", "Our DFT code, PBEsol+U single point, 3 runs (54 atoms, spin-polarised): from 31 s (3×3×3 k-mesh) to 68 s (80 k-points) on 16 vCPUs (Intel Xeon), summing to 2.3 min.", "Our DFT code, PBEsol+U search for the lowest filling of the orbitals (54 atoms, 2×2×2 k-mesh, spin-polarised, light settings): 1.9 min on 4 vCPUs (Intel Xeon).", "Our DFT code, PBEsol+U relaxation (54 atoms, 3×3×3 k-mesh, spin-polarised, 5 steps): 37 s on 16 vCPUs (AMD EPYC).", "Our DFT code, PBEsol+U single point with band energies, 3 runs (54 atoms, 80 k-points, spin-polarised): from 80 s (bands at 21 k-points) to 2.6 min (bands at 27 k-points) on 16 vCPUs (Intel Xeon), summing to 6.3 min.", "Our DFT code, PBEsol+U DFPT permittivity and Born charges with their ground state (54 atoms, 36 k-points, further k-points of its own for the field's response, spin-polarised): 19 min on 16 vCPUs (Intel Xeon).", "phonopy, phonon spectrum and thermal properties from given force constants (54 atoms): 15 s on 4 vCPUs (AMD EPYC).", "phonopy, phonon density of states from given force constants (54 atoms): 5 s on 4 vCPUs (AMD EPYC).", "Together these used 241 vCPU-hours."]}}